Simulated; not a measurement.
{"formula": "RbCdUBr6", "space_group": "P-31c", "property": "magnetic ground state among collinear orders", "method": {"name": "r²SCAN+U (U = 1 eV on uranium)", "program": "dft", "known_error": "On oxides and halides of Ce and uranium we have tested it on only two measured magnets, which are too few to give its error."}, "notes": ["The moments are spins alone, and a site's is that within a sphere whose radius is about 0.4 of its atom's shortest bond.", "The values with spin–orbit coupling rest on a further run, with no atom moved and the spins started along c. All the others leave it out. A small change in an actinide's spin doesn't show that the coupling matters little.", "The moments on uranium are the spins alone, without the orbital moment, which opposes the spin and is usually as large or larger. The real moments on uranium, and their order, may be quite different, or they may vanish.", "In our tests on UO₂, CeO₂ and CeF₃, the gap in r²SCAN+U was about 1 to 3 eV too narrow (against the measured gaps in Chen and Kaltsoyannis, J. Phys. Chem. C 126, 11426, 2022; Lukens et al., Chemical Science, 2023; and Itoh et al., Journal of Luminescence, 2009).", "With spin–orbit coupling a gap in r²SCAN+U is usually too narrow, so it needn't be nearer the real one than the gap without."], "caution": "Some of these results are doubtful; see the notes after them.", "values": {"magnetic_order": "ferromagnetic", "kind_of_order_is_decided_in_this_method": false, "net_moment_μB_per_formula_unit": 3.0, "magnetisation_T": 0.098, "site_moments_μB": {"U": 2.79}, "with_spin_orbit": {"sizes_of_spin_moments_μB": {"U": 2.68}, "net_spin_moment_μB_per_formula_unit": 2.9}, "without_it_on_the_same_k_points": {"sizes_of_spin_moments_μB": {"U": 2.79}, "net_spin_moment_μB_per_formula_unit": 3.0}, "list_of_orders": [{"order": "spins opposed in none of the U–U pairs at 7.41 Å and half at 8.62 Å", "energy_meV_per_magnetic_atom": -0.1}, {"order": "spins opposed in none of the U–U pairs at 7.41 Å and all at 8.62 Å", "energy_meV_per_magnetic_atom": -0.1}, {"order": "parallel spins", "energy_meV_per_magnetic_atom": 0}, {"order": "spins opposed in 2/3 of the U–U pairs at 7.41 Å and half at 8.62 Å", "energy_meV_per_magnetic_atom": 0.1}]}, "structure": {"cell": {"a": 7.409, "c": 14.968}, "sites": [["Rb", "2b", 0, 0, 0], ["Cd", "2c", "1/3", "2/3", 0.25], ["U", "2d", "2/3", "1/3", 0.25], ["Br", "12i", 0.0138, 0.3772, 0.14]], "relaxed_in": "r²SCAN+U (U = 1 eV on uranium)", "starting_structure": "a calculated one from the Alexandria database"}, "ground_state": {"method": "r²SCAN+U", "program": "dft", "energy_above_hull_meV_per_atom": 33}, "notes_on_the_results": {"notes": ["By their coarse meshes of k-points, the list's energies can be several meV off.", "The magnetic order is undecided, since the lowest states are too close to rank with confidence. One of them has opposed spins and no net moment, and the values are for another. The spins lie 7.4 Å or more apart and hardly couple, so they would be paramagnetic at all but the lowest temperatures.", "This is the lowest state found from seven collinear starts. The list's distances and energies, per U, are from rougher runs with fewer k-points, on the structure relaxed from parallel spins. The differences below zero are too small for those runs to tell, and the lowest had no final run. The list leaves out further states, from +0.1 up.", "The electrons with a U may settle in several states, and this is the lowest that a search found in this cell. A run that starts from free atoms' orbitals, with high parallel spins, ends instead in a metal. That lies 76 meV per atom above the lowest state that a search of the orbitals finds, with both on a starting guess that a learned potential had relaxed and DFT hadn't."]}}